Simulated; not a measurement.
{"series": "Core levels after adsorption of Si(nPr)(OMe)3 on the metals, nitrides and oxides that meet in selective deposition", "what_changes": "the surface", "about": "These values are gathered from the members' own records, and the series may have further members that aren't given here. A pair of members is compared in the methods that have both. The methods disagree on it if two put it in opposite orders, each by more than any stated margin, and it's otherwise too close to tell if one is within that margin. Signs are counted likewise. A percentage is null where the mean size is within the margin. Agreement between methods doesn't show that they're right.", "quantities": [{"quantity": "Si 2p3/2 binding energy from the Fermi level, in eV", "methods_and_checks": ["Plane-wave PAW DFT in VASP 6.6.1, as the difference of total energies with and without a core hole, corrected on a surface for the hole's periodic images. Each functional takes the same structure, which r²SCAN+rVV10 in our DFT code relaxed, mostly from a learned potential's proposal. Each element's binding energies are tied to one measured line, so the functionals' agreement on their size shows little, and it's their changes between members that test them. The runs have a frozen core, and on our test molecules r²SCAN's 2p shifts of Al, Si, P and S were on average 6 to 7% larger than all-electron PySCF's, by up to 0.6 eV, and some metals' were off by as large a share or more. A small shift whose initial- and final-state parts nearly cancel can be off by a larger one. A member with unlike atoms of an element gives the sort that its note names. Unless the quantity names an element, that atom can be of another element from one member to the next, as the one that binds comes first. Outside metals each face has its own zero, its vacuum level, so a change of binding energy between faces includes that of their potentials, and spectra wouldn't show it as it stands. Members can differ in their site and coverage, and their own records have the known errors."], "members": [{"member": "bare Cu(111)", "note": "2p3/2 of Si in Si(nPr)(OMe)3, bonded to 3 O and C; its sort is unchecked against measurements", "r²SCAN": 102.4, "RPBE": 102.32, "PBEsol": 102.15}, {"member": "bare Ru(0001)", "note": "2p3/2 of Si in Si(nPr)(OMe)3, bonded to 3 O and C; its sort is unchecked against measurements", "r²SCAN": 102.55, "RPBE": 102.42, "PBEsol": 102.28}, {"member": "Ru(0001), with a quarter layer of O in hcp hollows (2×2)", "note": "2p3/2 of Si in Si(nPr)(OMe)3, bonded to 3 O and C; its sort is unchecked against measurements", "r²SCAN": 102.25, "RPBE": 102.18, "PBEsol": 102.04}, {"member": "bare Mo(110)", "note": "2p3/2 of Si in Si(nPr)(OMe)3, bonded to 3 O and C; its sort is unchecked against measurements", "r²SCAN": 103.31, "RPBE": 103.14, "PBEsol": 103.04}, {"member": "bare TiN(100)", "note": "2p3/2 of Si in Si(nPr)(OMe)3, bonded to 3 O and C, and to N of the surface; its own record has a doubt; its sort is unchecked against measurements. With a hole in every cell the work function is under 2 eV, so the species probably draws too many electrons.", "r²SCAN": 102.7, "RPBE": 102.51, "PBEsol": 102.41}], "agreement": {"margin": 0.1, "all methods": {"on_each_member's_sign": {"agree": 5, "disagree": 0}, "on_each_pair's_order": {"agree": 8, "disagree": 0, "too_close_to_tell": 2}}, "RPBE against r²SCAN": {"on_each_member's_sign": {"agree": 5, "disagree": 0}, "on_each_pair's_order": {"agree": 8, "disagree": 0, "too_close_to_tell": 2}, "mean_difference": -0.128, "mean_absolute_difference_as_percent_of_the_mean_size": 0.1, "mean_absolute_difference_in_changes_between_members_as_percent_of_their_mean_size": 13.6}, "PBEsol against r²SCAN": {"on_each_member's_sign": {"agree": 5, "disagree": 0}, "on_each_pair's_order": {"agree": 10, "disagree": 0}, "mean_difference": -0.258, "mean_absolute_difference_as_percent_of_the_mean_size": 0.3, "mean_absolute_difference_in_changes_between_members_as_percent_of_their_mean_size": 7.4}}}, {"quantity": "shift from free Si(nPr)(OMe)3's Si bonded to 3 O and C, in eV", "methods_and_checks": ["Plane-wave PAW DFT in VASP 6.6.1, as the difference of total energies with and without a core hole, corrected on a surface for the hole's periodic images. Each functional takes the same structure, which r²SCAN+rVV10 in our DFT code relaxed, mostly from a learned potential's proposal. Each element's binding energies are tied to one measured line, so the functionals' agreement on their size shows little, and it's their changes between members that test them. The runs have a frozen core, and on our test molecules r²SCAN's 2p shifts of Al, Si, P and S were on average 6 to 7% larger than all-electron PySCF's, by up to 0.6 eV, and some metals' were off by as large a share or more. A small shift whose initial- and final-state parts nearly cancel can be off by a larger one. A member with unlike atoms of an element gives the sort that its note names. Unless the quantity names an element, that atom can be of another element from one member to the next, as the one that binds comes first. Outside metals each face has its own zero, its vacuum level, so a change of binding energy between faces includes that of their potentials, and spectra wouldn't show it as it stands. Members can differ in their site and coverage, and their own records have the known errors."], "members": [{"member": "bare Cu(111)", "note": "2p3/2 of Si in Si(nPr)(OMe)3, bonded to 3 O and C; counted from free Si(nPr)(OMe)3's Si bonded to 3 O and C; its sort is unchecked against measurements", "r²SCAN": 0.12, "RPBE": -0.04, "PBEsol": 0.04}, {"member": "bare Ru(0001)", "note": "2p3/2 of Si in Si(nPr)(OMe)3, bonded to 3 O and C; counted from free Si(nPr)(OMe)3's Si bonded to 3 O and C; its sort is unchecked against measurements", "r²SCAN": 0.47, "RPBE": 0.31, "PBEsol": 0.42}, {"member": "Ru(0001), with a quarter layer of O in hcp hollows (2×2)", "note": "2p3/2 of Si in Si(nPr)(OMe)3, bonded to 3 O and C; counted from free Si(nPr)(OMe)3's Si bonded to 3 O and C; its sort is unchecked against measurements", "r²SCAN": 0.33, "RPBE": 0.22, "PBEsol": 0.31}, {"member": "bare Mo(110)", "note": "2p3/2 of Si in Si(nPr)(OMe)3, bonded to 3 O and C; counted from free Si(nPr)(OMe)3's Si bonded to 3 O and C; its sort is unchecked against measurements", "r²SCAN": 0.82, "RPBE": 0.61, "PBEsol": 0.75}, {"member": "bare TiN(100)", "note": "2p3/2 of Si in Si(nPr)(OMe)3, bonded to 3 O and C, and to N of the surface; counted from free Si(nPr)(OMe)3's Si bonded to 3 O and C; its own record has a doubt; its sort is unchecked against measurements. With a hole in every cell the work function is under 2 eV, so the species probably draws too many electrons.", "r²SCAN": -1.72, "RPBE": -1.84, "PBEsol": -1.71}, {"member": "β-Si₃N₄(0001) with 6.0 NH₂ and 6.0 NH per nm²", "note": "2p3/2 of Si in Si(nPr)(OMe)3 (which has no bond to the surface), bonded to 3 O and C; counted from free Si(nPr)(OMe)3's Si bonded to 3 O and C; its sort is unchecked against measurements", "r²SCAN": -0.48, "HSE06": -0.49, "PBEsol": -0.52}, {"member": "hydroxylated monoclinic HfO₂(-111), with 2.3 terminal OH and 2.3 bridging OH per nm²", "note": "2p3/2 of Si in Si(nPr)(OMe)3, bonded to 3 O and C, and to O of the surface; counted from free Si(nPr)(OMe)3's Si bonded to 3 O and C; its sort is unchecked against measurements", "r²SCAN": -0.05, "HSE06": -0.03, "PBEsol": -0.12}, {"member": "amorphous SiO₂ with 4.1 OH per nm²", "note": "2p3/2 of Si in Si(nPr)(OMe)3 (which has no bond to the surface), bonded to 3 O and C; counted from free Si(nPr)(OMe)3's Si bonded to 3 O and C; its sort is unchecked against measurements", "r²SCAN": 0.33, "HSE06": 0.32, "PBEsol": 0.29}, {"member": "α-cristobalite SiO₂(101) with 4.9 single silanols per nm²", "note": "2p3/2 of Si in Si(nPr)(OMe)3 (which has no bond to the surface), bonded to 3 O and C; counted from free Si(nPr)(OMe)3's Si bonded to 3 O and C; its sort is unchecked against measurements", "r²SCAN": 0.96, "HSE06": 0.96, "PBEsol": 0.92}, {"member": "amorphous SiO₂ with 4.1 Si–CH₃ per nm²", "note": "2p3/2 of Si in Si(nPr)(OMe)3 (which has no bond to the surface), bonded to 3 O and C; counted from free Si(nPr)(OMe)3's Si bonded to 3 O and C; its sort is unchecked against measurements", "r²SCAN": -0.7, "HSE06": -0.7, "PBEsol": -0.73}, {"member": "α-cristobalite SiO₂(101) with 2.4 OSiMe₃ and 2.4 OH per nm²", "note": "2p3/2 of Si in Si(nPr)(OMe)3 (which has no bond to the surface), bonded to 3 O and C; counted from free Si(nPr)(OMe)3's Si bonded to 3 O and C; its sort is unchecked against measurements", "r²SCAN": -0.29, "HSE06": -0.29, "PBEsol": -0.33}], "agreement": {"margin": 0.1, "all methods": {"on_each_member's_sign": {"agree": 9, "disagree": 0, "too_close_to_tell": 2}, "on_each_pair's_order": {"agree": 53, "disagree": 0, "too_close_to_tell": 2}}, "PBEsol against r²SCAN": {"on_each_member's_sign": {"agree": 9, "disagree": 0, "too_close_to_tell": 2}, "on_each_pair's_order": {"agree": 54, "disagree": 0, "too_close_to_tell": 1}, "mean_difference": -0.0427, "mean_absolute_difference_as_percent_of_the_mean_size": 7.8, "mean_absolute_difference_in_changes_between_members_as_percent_of_their_mean_size": 3.3}, "HSE06 against r²SCAN": {"on_each_member's_sign": {"agree": 5, "disagree": 0, "too_close_to_tell": 1}, "on_each_pair's_order": {"agree": 15, "disagree": 0}, "mean_difference": 0.0, "mean_absolute_difference_as_percent_of_the_mean_size": 1.4, "mean_absolute_difference_in_changes_between_members_as_percent_of_their_mean_size": 1.6}, "RPBE against r²SCAN": {"on_each_member's_sign": {"agree": 4, "disagree": 0, "too_close_to_tell": 1}, "on_each_pair's_order": {"agree": 9, "disagree": 0, "too_close_to_tell": 1}, "mean_difference": -0.152, "mean_absolute_difference_as_percent_of_the_mean_size": 22.0, "mean_absolute_difference_in_changes_between_members_as_percent_of_their_mean_size": 4.4}}}, {"quantity": "O 1s binding energy from the Fermi level, in eV", "methods_and_checks": ["Plane-wave PAW DFT in VASP 6.6.1, as the difference of total energies with and without a core hole, corrected on a surface for the hole's periodic images. Each functional takes the same structure, which r²SCAN+rVV10 in our DFT code relaxed, mostly from a learned potential's proposal. Each element's binding energies are tied to one measured line, so the functionals' agreement on their size shows little, and it's their changes between members that test them. The runs have a frozen core, and on our test molecules r²SCAN's 2p shifts of Al, Si, P and S were on average 6 to 7% larger than all-electron PySCF's, by up to 0.6 eV, and some metals' were off by as large a share or more. A small shift whose initial- and final-state parts nearly cancel can be off by a larger one. A member with unlike atoms of an element gives the sort that its note names. Unless the quantity names an element, that atom can be of another element from one member to the next, as the one that binds comes first. Outside metals each face has its own zero, its vacuum level, so a change of binding energy between faces includes that of their potentials, and spectra wouldn't show it as it stands. Members can differ in their site and coverage, and their own records have the known errors."], "members": [{"member": "bare Cu(111)", "note": "1s of O in Si(nPr)(OMe)3, bonded to C and Si, and to Cu of the surface; its sort is unchecked against measurements", "r²SCAN": 532.8, "RPBE": 532.75, "PBEsol": 532.76}, {"member": "bare Ru(0001)", "note": "1s of O in Si(nPr)(OMe)3, bonded to C and Si, and to Ru of the surface; its sort is unchecked against measurements", "r²SCAN": 532.95, "RPBE": 532.85, "PBEsol": 532.91}, {"member": "Ru(0001), with a quarter layer of O in hcp hollows (2×2)", "note": "1s of O in Si(nPr)(OMe)3, bonded to C and Si, and to Ru of the surface; its sort is unchecked against measurements", "r²SCAN": 532.55, "RPBE": 532.49, "PBEsol": 532.56}, {"member": "bare Mo(110)", "note": "1s of O in Si(nPr)(OMe)3, bonded to C and Si, and to Mo of the surface; its sort is unchecked against measurements", "r²SCAN": 533.52, "RPBE": 533.4, "PBEsol": 533.49}, {"member": "bare TiN(100)", "note": "1s of O in Si(nPr)(OMe)3, bonded to C and Si, and to Ti of the surface; the mean of 2 at 532.77 and 1 at 533.58 in r²SCAN; its own record has a doubt; its sort is unchecked against measurements. With a hole in every cell the work function is under 2 eV, so the species probably draws too many electrons.", "r²SCAN": 533.04, "RPBE": 532.89, "PBEsol": 532.98}], "agreement": {"margin": 0.1, "all methods": {"on_each_member's_sign": {"agree": 5, "disagree": 0}, "on_each_pair's_order": {"agree": 8, "disagree": 0, "too_close_to_tell": 2}}, "RPBE against r²SCAN": {"on_each_member's_sign": {"agree": 5, "disagree": 0}, "on_each_pair's_order": {"agree": 8, "disagree": 0, "too_close_to_tell": 2}, "mean_difference": -0.096, "mean_absolute_difference_as_percent_of_the_mean_size": 0.0, "mean_absolute_difference_in_changes_between_members_as_percent_of_their_mean_size": 11.9}, "PBEsol against r²SCAN": {"on_each_member's_sign": {"agree": 5, "disagree": 0}, "on_each_pair's_order": {"agree": 9, "disagree": 0, "too_close_to_tell": 1}, "mean_difference": -0.032, "mean_absolute_difference_as_percent_of_the_mean_size": 0.0, "mean_absolute_difference_in_changes_between_members_as_percent_of_their_mean_size": 6.9}}}, {"quantity": "shift from free Si(nPr)(OMe)3's O bonded to C and Si, in eV", "methods_and_checks": ["Plane-wave PAW DFT in VASP 6.6.1, as the difference of total energies with and without a core hole, corrected on a surface for the hole's periodic images. Each functional takes the same structure, which r²SCAN+rVV10 in our DFT code relaxed, mostly from a learned potential's proposal. Each element's binding energies are tied to one measured line, so the functionals' agreement on their size shows little, and it's their changes between members that test them. The runs have a frozen core, and on our test molecules r²SCAN's 2p shifts of Al, Si, P and S were on average 6 to 7% larger than all-electron PySCF's, by up to 0.6 eV, and some metals' were off by as large a share or more. A small shift whose initial- and final-state parts nearly cancel can be off by a larger one. A member with unlike atoms of an element gives the sort that its note names. Unless the quantity names an element, that atom can be of another element from one member to the next, as the one that binds comes first. Outside metals each face has its own zero, its vacuum level, so a change of binding energy between faces includes that of their potentials, and spectra wouldn't show it as it stands. Members can differ in their site and coverage, and their own records have the known errors."], "members": [{"member": "bare Cu(111)", "note": "1s of O in Si(nPr)(OMe)3, bonded to C and Si, and to Cu of the surface; counted from free Si(nPr)(OMe)3's O bonded to C and Si; its sort is unchecked against measurements", "r²SCAN": -0.16, "RPBE": -0.34, "PBEsol": -0.22}, {"member": "bare Ru(0001)", "note": "1s of O in Si(nPr)(OMe)3, bonded to C and Si, and to Ru of the surface; counted from free Si(nPr)(OMe)3's O bonded to C and Si; its sort is unchecked against measurements", "r²SCAN": 0.2, "RPBE": 0.03, "PBEsol": 0.19}, {"member": "Ru(0001), with a quarter layer of O in hcp hollows (2×2)", "note": "1s of O in Si(nPr)(OMe)3, bonded to C and Si, and to Ru of the surface; counted from free Si(nPr)(OMe)3's O bonded to C and Si; its sort is unchecked against measurements", "r²SCAN": -0.05, "RPBE": -0.18, "PBEsol": -0.05}, {"member": "bare Mo(110)", "note": "1s of O in Si(nPr)(OMe)3, bonded to C and Si, and to Mo of the surface; counted from free Si(nPr)(OMe)3's O bonded to C and Si; its sort is unchecked against measurements", "r²SCAN": 0.36, "RPBE": 0.17, "PBEsol": 0.34}, {"member": "bare TiN(100)", "note": "1s of O in Si(nPr)(OMe)3, bonded to C and Si, and to Ti of the surface; the mean of 2 at -2.33 and 1 at -1.46 in r²SCAN; counted from free Si(nPr)(OMe)3's O bonded to C and Si; its own record has a doubt; its sort is unchecked against measurements. With a hole in every cell the work function is under 2 eV, so the species probably draws too many electrons.", "r²SCAN": -2.04, "RPBE": -2.16, "PBEsol": -2.01}, {"member": "β-Si₃N₄(0001) with 6.0 NH₂ and 6.0 NH per nm²", "note": "1s of O in Si(nPr)(OMe)3 (which has no bond to the surface), bonded to C and Si; counted from free Si(nPr)(OMe)3's O bonded to C and Si; its sort is unchecked against measurements", "r²SCAN": -0.39, "HSE06": -0.39, "PBEsol": -0.45}, {"member": "hydroxylated monoclinic HfO₂(-111), with 2.3 terminal OH and 2.3 bridging OH per nm²", "note": "1s of O in Si(nPr)(OMe)3, bonded to C and Si, and to Hf of the surface; counted from free Si(nPr)(OMe)3's O bonded to C and Si; its sort is unchecked against measurements", "r²SCAN": -0.78, "HSE06": -0.78, "PBEsol": -0.81}, {"member": "amorphous SiO₂ with 4.1 OH per nm²", "note": "1s of O in Si(nPr)(OMe)3 (which has no bond to the surface), bonded to C and Si; the mean of 1 at 0.12 and 2 at 0.32 in r²SCAN; counted from free Si(nPr)(OMe)3's O bonded to C and Si; its sort is unchecked against measurements", "r²SCAN": 0.25, "HSE06": 0.25, "PBEsol": 0.21}, {"member": "α-cristobalite SiO₂(101) with 4.9 single silanols per nm²", "note": "1s of O in Si(nPr)(OMe)3 (which has no bond to the surface), bonded to C and Si; counted from free Si(nPr)(OMe)3's O bonded to C and Si; its sort is unchecked against measurements", "r²SCAN": 0.76, "HSE06": 0.76, "PBEsol": 0.71}, {"member": "amorphous SiO₂ with 4.1 Si–CH₃ per nm²", "note": "1s of O in Si(nPr)(OMe)3 (which has no bond to the surface), bonded to C and Si; counted from free Si(nPr)(OMe)3's O bonded to C and Si; its sort is unchecked against measurements", "r²SCAN": -0.66, "HSE06": -0.64, "PBEsol": -0.69}, {"member": "α-cristobalite SiO₂(101) with 2.4 OSiMe₃ and 2.4 OH per nm²", "note": "1s of O in Si(nPr)(OMe)3 (which has no bond to the surface), bonded to C and Si; counted from free Si(nPr)(OMe)3's O bonded to C and Si; its sort is unchecked against measurements", "r²SCAN": -0.41, "HSE06": -0.42, "PBEsol": -0.46}], "agreement": {"margin": 0.1, "all methods": {"on_each_member's_sign": {"agree": 9, "disagree": 0, "too_close_to_tell": 2}, "on_each_pair's_order": {"agree": 53, "disagree": 0, "too_close_to_tell": 2}}, "PBEsol against r²SCAN": {"on_each_member's_sign": {"agree": 10, "disagree": 0, "too_close_to_tell": 1}, "on_each_pair's_order": {"agree": 53, "disagree": 0, "too_close_to_tell": 2}, "mean_difference": -0.0291, "mean_absolute_difference_as_percent_of_the_mean_size": 6.3, "mean_absolute_difference_in_changes_between_members_as_percent_of_their_mean_size": 3.9}, "HSE06 against r²SCAN": {"on_each_member's_sign": {"agree": 6, "disagree": 0}, "on_each_pair's_order": {"agree": 14, "disagree": 0, "too_close_to_tell": 1}, "mean_difference": 0.00167, "mean_absolute_difference_as_percent_of_the_mean_size": 0.9, "mean_absolute_difference_in_changes_between_members_as_percent_of_their_mean_size": 1.4}, "RPBE against r²SCAN": {"on_each_member's_sign": {"agree": 3, "disagree": 0, "too_close_to_tell": 2}, "on_each_pair's_order": {"agree": 10, "disagree": 0}, "mean_difference": -0.158, "mean_absolute_difference_as_percent_of_the_mean_size": 28.1, "mean_absolute_difference_in_changes_between_members_as_percent_of_their_mean_size": 3.7}}}, {"quantity": "C 1s binding energy from the Fermi level, in eV", "methods_and_checks": ["Plane-wave PAW DFT in VASP 6.6.1, as the difference of total energies with and without a core hole, corrected on a surface for the hole's periodic images. Each functional takes the same structure, which r²SCAN+rVV10 in our DFT code relaxed, mostly from a learned potential's proposal. Each element's binding energies are tied to one measured line, so the functionals' agreement on their size shows little, and it's their changes between members that test them. The runs have a frozen core, and on our test molecules r²SCAN's 2p shifts of Al, Si, P and S were on average 6 to 7% larger than all-electron PySCF's, by up to 0.6 eV, and some metals' were off by as large a share or more. A small shift whose initial- and final-state parts nearly cancel can be off by a larger one. A member with unlike atoms of an element gives the sort that its note names. Unless the quantity names an element, that atom can be of another element from one member to the next, as the one that binds comes first. Outside metals each face has its own zero, its vacuum level, so a change of binding energy between faces includes that of their potentials, and spectra wouldn't show it as it stands. Members can differ in their site and coverage, and their own records have the known errors."], "members": [{"member": "bare Cu(111)", "note": "1s of C in Si(nPr)(OMe)3, bonded to 3 H and O; its sort is unchecked against measurements", "r²SCAN": 286.59, "RPBE": 286.53, "PBEsol": 286.38}, {"member": "bare Ru(0001)", "note": "1s of C in Si(nPr)(OMe)3, bonded to 3 H and O; its sort is unchecked against measurements", "r²SCAN": 286.45, "RPBE": 286.34, "PBEsol": 286.22}, {"member": "Ru(0001), with a quarter layer of O in hcp hollows (2×2)", "note": "1s of C in Si(nPr)(OMe)3, bonded to 3 H and O; its sort is unchecked against measurements", "r²SCAN": 286.27, "RPBE": 286.22, "PBEsol": 286.1}, {"member": "bare Mo(110)", "note": "1s of C in Si(nPr)(OMe)3, bonded to 3 H and O; its sort is unchecked against measurements", "r²SCAN": 286.79, "RPBE": 286.66, "PBEsol": 286.59}, {"member": "bare TiN(100)", "note": "1s of C in Si(nPr)(OMe)3, bonded to 3 H and O; its own record has a doubt; its sort is unchecked against measurements. With a hole in every cell the work function is under 2 eV, so the species probably draws too many electrons.", "r²SCAN": 287.59, "RPBE": 287.4, "PBEsol": 287.34}], "agreement": {"margin": 0.1, "all methods": {"on_each_member's_sign": {"agree": 5, "disagree": 0}, "on_each_pair's_order": {"agree": 10, "disagree": 0}}, "RPBE against r²SCAN": {"on_each_member's_sign": {"agree": 5, "disagree": 0}, "on_each_pair's_order": {"agree": 10, "disagree": 0}, "mean_difference": -0.108, "mean_absolute_difference_as_percent_of_the_mean_size": 0.0, "mean_absolute_difference_in_changes_between_members_as_percent_of_their_mean_size": 11.7}, "PBEsol against r²SCAN": {"on_each_member's_sign": {"agree": 5, "disagree": 0}, "on_each_pair's_order": {"agree": 10, "disagree": 0}, "mean_difference": -0.212, "mean_absolute_difference_as_percent_of_the_mean_size": 0.1, "mean_absolute_difference_in_changes_between_members_as_percent_of_their_mean_size": 6.4}}}, {"quantity": "shift from free Si(nPr)(OMe)3's C bonded to 3 H and O, in eV", "methods_and_checks": ["Plane-wave PAW DFT in VASP 6.6.1, as the difference of total energies with and without a core hole, corrected on a surface for the hole's periodic images. Each functional takes the same structure, which r²SCAN+rVV10 in our DFT code relaxed, mostly from a learned potential's proposal. Each element's binding energies are tied to one measured line, so the functionals' agreement on their size shows little, and it's their changes between members that test them. The runs have a frozen core, and on our test molecules r²SCAN's 2p shifts of Al, Si, P and S were on average 6 to 7% larger than all-electron PySCF's, by up to 0.6 eV, and some metals' were off by as large a share or more. A small shift whose initial- and final-state parts nearly cancel can be off by a larger one. A member with unlike atoms of an element gives the sort that its note names. Unless the quantity names an element, that atom can be of another element from one member to the next, as the one that binds comes first. Outside metals each face has its own zero, its vacuum level, so a change of binding energy between faces includes that of their potentials, and spectra wouldn't show it as it stands. Members can differ in their site and coverage, and their own records have the known errors."], "members": [{"member": "bare Cu(111)", "note": "1s of C in Si(nPr)(OMe)3, bonded to 3 H and O; counted from free Si(nPr)(OMe)3's C bonded to 3 H and O (the mean of 3 such atoms, at 292.16 eV in r²SCAN, which lie from 292.09 to 292.29); its sort is unchecked against measurements", "r²SCAN": -0.72, "RPBE": -0.9, "PBEsol": -0.8}, {"member": "bare Ru(0001)", "note": "1s of C in Si(nPr)(OMe)3, bonded to 3 H and O; counted from free Si(nPr)(OMe)3's C bonded to 3 H and O (the mean of 3 such atoms, at 292.16 eV in r²SCAN, which lie from 292.09 to 292.29); its sort is unchecked against measurements", "r²SCAN": -0.66, "RPBE": -0.84, "PBEsol": -0.71}, {"member": "Ru(0001), with a quarter layer of O in hcp hollows (2×2)", "note": "1s of C in Si(nPr)(OMe)3, bonded to 3 H and O; counted from free Si(nPr)(OMe)3's C bonded to 3 H and O (the mean of 3 such atoms, at 292.16 eV in r²SCAN, which lie from 292.09 to 292.29); its sort is unchecked against measurements", "r²SCAN": -0.68, "RPBE": -0.81, "PBEsol": -0.7}, {"member": "bare Mo(110)", "note": "1s of C in Si(nPr)(OMe)3, bonded to 3 H and O; counted from free Si(nPr)(OMe)3's C bonded to 3 H and O (the mean of 3 such atoms, at 292.16 eV in r²SCAN, which lie from 292.09 to 292.29); its sort is unchecked against measurements", "r²SCAN": -0.73, "RPBE": -0.94, "PBEsol": -0.77}, {"member": "bare TiN(100)", "note": "1s of C in Si(nPr)(OMe)3, bonded to 3 H and O; counted from free Si(nPr)(OMe)3's C bonded to 3 H and O (the mean of 3 such atoms, at 292.16 eV in r²SCAN, which lie from 292.09 to 292.29); its own record has a doubt; its sort is unchecked against measurements. With a hole in every cell the work function is under 2 eV, so the species probably draws too many electrons.", "r²SCAN": -1.87, "RPBE": -2.02, "PBEsol": -1.86}, {"member": "β-Si₃N₄(0001) with 6.0 NH₂ and 6.0 NH per nm²", "note": "1s of C in Si(nPr)(OMe)3 (which has no bond to the surface), bonded to 3 H and O; counted from free Si(nPr)(OMe)3's C bonded to 3 H and O; its sort is unchecked against measurements. Of its like atoms that share a line, only the one with the hole gives the shift. They differ in the gas, so a step to another member can include a change of atom.", "r²SCAN": -0.7, "HSE06": -0.7, "PBEsol": -0.75}, {"member": "hydroxylated monoclinic HfO₂(-111), with 2.3 terminal OH and 2.3 bridging OH per nm²", "note": "1s of C in Si(nPr)(OMe)3, bonded to 3 H and O; counted from free Si(nPr)(OMe)3's C bonded to 3 H and O (the mean of 3 such atoms, at 292.16 eV in r²SCAN, which lie from 292.09 to 292.29); its sort is unchecked against measurements", "r²SCAN": -0.88, "HSE06": -0.87, "PBEsol": -0.9}, {"member": "amorphous SiO₂ with 4.1 OH per nm²", "note": "1s of C in Si(nPr)(OMe)3 (which has no bond to the surface), bonded to 3 H and O; counted from free Si(nPr)(OMe)3's C bonded to 3 H and O (the mean of 3 such atoms, at 292.16 eV in r²SCAN, which lie from 292.09 to 292.29); its sort is unchecked against measurements", "r²SCAN": -0.03, "HSE06": -0.04, "PBEsol": -0.07}, {"member": "α-cristobalite SiO₂(101) with 4.9 single silanols per nm²", "note": "1s of C in Si(nPr)(OMe)3 (which has no bond to the surface), bonded to 3 H and O; counted from free Si(nPr)(OMe)3's C bonded to 3 H and O (the mean of 3 such atoms, at 292.16 eV in r²SCAN, which lie from 292.09 to 292.29); its sort is unchecked against measurements", "r²SCAN": 0.3, "HSE06": 0.3, "PBEsol": 0.23}, {"member": "amorphous SiO₂ with 4.1 Si–CH₃ per nm²", "note": "1s of C in Si(nPr)(OMe)3 (which has no bond to the surface), bonded to 3 H and O; counted from free Si(nPr)(OMe)3's C bonded to 3 H and O; its sort is unchecked against measurements. Of its like atoms that share a line, only the one with the hole gives the shift. They differ in the gas, so a step to another member can include a change of atom.", "r²SCAN": -0.68, "HSE06": -0.67, "PBEsol": -0.71}, {"member": "α-cristobalite SiO₂(101) with 2.4 OSiMe₃ and 2.4 OH per nm²", "note": "1s of C in Si(nPr)(OMe)3 (which has no bond to the surface), bonded to 3 H and O; counted from free Si(nPr)(OMe)3's C bonded to 3 H and O (the mean of 3 such atoms, at 292.16 eV in r²SCAN, which lie from 292.09 to 292.29); its sort is unchecked against measurements", "r²SCAN": -0.93, "HSE06": -0.93, "PBEsol": -1.0}], "agreement": {"margin": 0.1, "all methods": {"on_each_member's_sign": {"agree": 10, "disagree": 0, "too_close_to_tell": 1}, "on_each_pair's_order": {"agree": 38, "disagree": 0, "too_close_to_tell": 17}}, "PBEsol against r²SCAN": {"on_each_member's_sign": {"agree": 10, "disagree": 0, "too_close_to_tell": 1}, "on_each_pair's_order": {"agree": 38, "disagree": 0, "too_close_to_tell": 17}, "mean_difference": -0.0418, "mean_absolute_difference_as_percent_of_the_mean_size": 5.9, "mean_absolute_difference_in_changes_between_members_as_percent_of_their_mean_size": 5.6}, "HSE06 against r²SCAN": {"on_each_member's_sign": {"agree": 5, "disagree": 0, "too_close_to_tell": 1}, "on_each_pair's_order": {"agree": 13, "disagree": 0, "too_close_to_tell": 2}, "mean_difference": 0.00167, "mean_absolute_difference_as_percent_of_the_mean_size": 0.9, "mean_absolute_difference_in_changes_between_members_as_percent_of_their_mean_size": 1.5}, "RPBE against r²SCAN": {"on_each_member's_sign": {"agree": 5, "disagree": 0}, "on_each_pair's_order": {"agree": 4, "disagree": 0, "too_close_to_tell": 6}, "mean_difference": -0.17, "mean_absolute_difference_as_percent_of_the_mean_size": 18.2, "mean_absolute_difference_in_changes_between_members_as_percent_of_their_mean_size": 7.7}}}, {"quantity": "shift from free Si(nPr)(OMe)3's C bonded to 2 H, C and Si, in eV", "methods_and_checks": ["Plane-wave PAW DFT in VASP 6.6.1, as the difference of total energies with and without a core hole, corrected on a surface for the hole's periodic images. Each functional takes the same structure, which r²SCAN+rVV10 in our DFT code relaxed, mostly from a learned potential's proposal. Each element's binding energies are tied to one measured line, so the functionals' agreement on their size shows little, and it's their changes between members that test them. The runs have a frozen core, and on our test molecules r²SCAN's 2p shifts of Al, Si, P and S were on average 6 to 7% larger than all-electron PySCF's, by up to 0.6 eV, and some metals' were off by as large a share or more. A small shift whose initial- and final-state parts nearly cancel can be off by a larger one. A member with unlike atoms of an element gives the sort that its note names. Unless the quantity names an element, that atom can be of another element from one member to the next, as the one that binds comes first. Outside metals each face has its own zero, its vacuum level, so a change of binding energy between faces includes that of their potentials, and spectra wouldn't show it as it stands. Members can differ in their site and coverage, and their own records have the known errors."], "members": [{"member": "bare Cu(111)", "note": "1s of C in Si(nPr)(OMe)3, bonded to 2 H, C and Si; counted from free Si(nPr)(OMe)3's C bonded to 2 H, C and Si; its own record has a doubt; its sort is unchecked against measurements. With a hole in every cell the work function is under 2 eV, so the species probably draws too many electrons.", "r²SCAN": 0.05, "RPBE": -0.09, "PBEsol": -0.03}, {"member": "bare Ru(0001)", "note": "1s of C in Si(nPr)(OMe)3, bonded to 2 H, C and Si; counted from free Si(nPr)(OMe)3's C bonded to 2 H, C and Si; its sort is unchecked against measurements", "r²SCAN": -0.42, "RPBE": -0.55, "PBEsol": -0.45}, {"member": "Ru(0001), with a quarter layer of O in hcp hollows (2×2)", "note": "1s of C in Si(nPr)(OMe)3, bonded to 2 H, C and Si; counted from free Si(nPr)(OMe)3's C bonded to 2 H, C and Si; its sort is unchecked against measurements", "r²SCAN": -0.12, "RPBE": -0.2, "PBEsol": -0.14}, {"member": "bare Mo(110)", "note": "1s of C in Si(nPr)(OMe)3, bonded to 2 H, C and Si; counted from free Si(nPr)(OMe)3's C bonded to 2 H, C and Si; its own record has a doubt; its sort is unchecked against measurements. With a hole in every cell the work function is under 2 eV, so the species probably draws too many electrons.", "r²SCAN": 0.83, "RPBE": 0.62, "PBEsol": 0.77}, {"member": "bare TiN(100)", "note": "1s of C in Si(nPr)(OMe)3, bonded to 2 H, C and Si; counted from free Si(nPr)(OMe)3's C bonded to 2 H, C and Si; its own record has a doubt; its sort is unchecked against measurements. With a hole in every cell the work function is under 2 eV, so the species probably draws too many electrons.", "r²SCAN": -1.64, "RPBE": -1.78, "PBEsol": -1.65}, {"member": "β-Si₃N₄(0001) with 6.0 NH₂ and 6.0 NH per nm²", "note": "1s of C in Si(nPr)(OMe)3 (which has no bond to the surface), bonded to 2 H, C and Si; counted from free Si(nPr)(OMe)3's C bonded to 2 H, C and Si; its sort is unchecked against measurements", "r²SCAN": -0.79, "HSE06": -0.79, "PBEsol": -0.84}, {"member": "hydroxylated monoclinic HfO₂(-111), with 2.3 terminal OH and 2.3 bridging OH per nm²", "note": "1s of C in Si(nPr)(OMe)3, bonded to 2 H, C and Si; counted from free Si(nPr)(OMe)3's C bonded to 2 H, C and Si; its sort is unchecked against measurements", "r²SCAN": -0.9, "HSE06": -0.89, "PBEsol": -0.92}, {"member": "amorphous SiO₂ with 4.1 OH per nm²", "note": "1s of C in Si(nPr)(OMe)3 (which has no bond to the surface), bonded to 2 H, C and Si; counted from free Si(nPr)(OMe)3's C bonded to 2 H, C and Si; its sort is unchecked against measurements", "r²SCAN": -0.27, "HSE06": -0.26, "PBEsol": -0.32}, {"member": "α-cristobalite SiO₂(101) with 4.9 single silanols per nm²", "note": "1s of C in Si(nPr)(OMe)3 (which has no bond to the surface), bonded to 2 H, C and Si; counted from free Si(nPr)(OMe)3's C bonded to 2 H, C and Si; its sort is unchecked against measurements", "r²SCAN": 0.77, "HSE06": 0.78, "PBEsol": 0.73}, {"member": "amorphous SiO₂ with 4.1 Si–CH₃ per nm²", "note": "1s of C in Si(nPr)(OMe)3 (which has no bond to the surface), bonded to 2 H, C and Si; counted from free Si(nPr)(OMe)3's C bonded to 2 H, C and Si; its sort is unchecked against measurements", "r²SCAN": -0.74, "HSE06": -0.74, "PBEsol": -0.78}, {"member": "α-cristobalite SiO₂(101) with 2.4 OSiMe₃ and 2.4 OH per nm²", "note": "1s of C in Si(nPr)(OMe)3 (which has no bond to the surface), bonded to 2 H, C and Si; counted from free Si(nPr)(OMe)3's C bonded to 2 H, C and Si; its sort is unchecked against measurements", "r²SCAN": -0.31, "HSE06": -0.31, "PBEsol": -0.36}], "agreement": {"margin": 0.1, "all methods": {"on_each_member's_sign": {"agree": 10, "disagree": 0, "too_close_to_tell": 1}, "on_each_pair's_order": {"agree": 50, "disagree": 0, "too_close_to_tell": 5}}, "PBEsol against r²SCAN": {"on_each_member's_sign": {"agree": 10, "disagree": 0, "too_close_to_tell": 1}, "on_each_pair's_order": {"agree": 50, "disagree": 0, "too_close_to_tell": 5}, "mean_difference": -0.0409, "mean_absolute_difference_as_percent_of_the_mean_size": 6.6, "mean_absolute_difference_in_changes_between_members_as_percent_of_their_mean_size": 2.8}, "HSE06 against r²SCAN": {"on_each_member's_sign": {"agree": 6, "disagree": 0}, "on_each_pair's_order": {"agree": 12, "disagree": 0, "too_close_to_tell": 3}, "mean_difference": 0.005, "mean_absolute_difference_as_percent_of_the_mean_size": 0.8, "mean_absolute_difference_in_changes_between_members_as_percent_of_their_mean_size": 0.9}, "RPBE against r²SCAN": {"on_each_member's_sign": {"agree": 4, "disagree": 0, "too_close_to_tell": 1}, "on_each_pair's_order": {"agree": 10, "disagree": 0}, "mean_difference": -0.14, "mean_absolute_difference_as_percent_of_the_mean_size": 22.9, "mean_absolute_difference_in_changes_between_members_as_percent_of_their_mean_size": 5.0}}}, {"quantity": "shift from free Si(nPr)(OMe)3's C bonded to 2 H and 2 C, in eV", "methods_and_checks": ["Plane-wave PAW DFT in VASP 6.6.1, as the difference of total energies with and without a core hole, corrected on a surface for the hole's periodic images. Each functional takes the same structure, which r²SCAN+rVV10 in our DFT code relaxed, mostly from a learned potential's proposal. Each element's binding energies are tied to one measured line, so the functionals' agreement on their size shows little, and it's their changes between members that test them. The runs have a frozen core, and on our test molecules r²SCAN's 2p shifts of Al, Si, P and S were on average 6 to 7% larger than all-electron PySCF's, by up to 0.6 eV, and some metals' were off by as large a share or more. A small shift whose initial- and final-state parts nearly cancel can be off by a larger one. A member with unlike atoms of an element gives the sort that its note names. Unless the quantity names an element, that atom can be of another element from one member to the next, as the one that binds comes first. Outside metals each face has its own zero, its vacuum level, so a change of binding energy between faces includes that of their potentials, and spectra wouldn't show it as it stands. Members can differ in their site and coverage, and their own records have the known errors."], "members": [{"member": "bare Cu(111)", "note": "1s of C in Si(nPr)(OMe)3, bonded to 2 H and 2 C; counted from free Si(nPr)(OMe)3's C bonded to 2 H and 2 C; its sort is unchecked against measurements", "r²SCAN": -0.77, "RPBE": -0.91, "PBEsol": -0.83}, {"member": "bare Ru(0001)", "note": "1s of C in Si(nPr)(OMe)3, bonded to 2 H and 2 C; counted from free Si(nPr)(OMe)3's C bonded to 2 H and 2 C; its sort is unchecked against measurements", "r²SCAN": -0.62, "RPBE": -0.76, "PBEsol": -0.68}, {"member": "Ru(0001), with a quarter layer of O in hcp hollows (2×2)", "note": "1s of C in Si(nPr)(OMe)3, bonded to 2 H and 2 C; counted from free Si(nPr)(OMe)3's C bonded to 2 H and 2 C; its sort is unchecked against measurements", "r²SCAN": -0.73, "RPBE": -0.82, "PBEsol": -0.76}, {"member": "bare Mo(110)", "note": "1s of C in Si(nPr)(OMe)3, bonded to 2 H and 2 C; counted from free Si(nPr)(OMe)3's C bonded to 2 H and 2 C; its own record has a doubt; its sort is unchecked against measurements. With a hole in every cell the work function is under 2 eV, so the species probably draws too many electrons.", "r²SCAN": 0.68, "RPBE": 0.49, "PBEsol": 0.63}, {"member": "bare TiN(100)", "note": "1s of C in Si(nPr)(OMe)3, bonded to 2 H and 2 C; counted from free Si(nPr)(OMe)3's C bonded to 2 H and 2 C; its own record has a doubt; its sort is unchecked against measurements. With a hole in every cell the work function is under 2 eV, so the species probably draws too many electrons.", "r²SCAN": -1.72, "RPBE": -1.83, "PBEsol": -1.75}, {"member": "β-Si₃N₄(0001) with 6.0 NH₂ and 6.0 NH per nm²", "note": "1s of C in Si(nPr)(OMe)3 (which has no bond to the surface), bonded to 2 H and 2 C; counted from free Si(nPr)(OMe)3's C bonded to 2 H and 2 C; its sort is unchecked against measurements", "r²SCAN": -0.8, "HSE06": -0.81, "PBEsol": -0.85}, {"member": "hydroxylated monoclinic HfO₂(-111), with 2.3 terminal OH and 2.3 bridging OH per nm²", "note": "1s of C in Si(nPr)(OMe)3, bonded to 2 H and 2 C; counted from free Si(nPr)(OMe)3's C bonded to 2 H and 2 C; its sort is unchecked against measurements", "r²SCAN": -1.24, "HSE06": -1.23, "PBEsol": -1.28}, {"member": "amorphous SiO₂ with 4.1 OH per nm²", "note": "1s of C in Si(nPr)(OMe)3 (which has no bond to the surface), bonded to 2 H and 2 C; counted from free Si(nPr)(OMe)3's C bonded to 2 H and 2 C; its sort is unchecked against measurements", "r²SCAN": -0.5, "HSE06": -0.51, "PBEsol": -0.57}, {"member": "α-cristobalite SiO₂(101) with 4.9 single silanols per nm²", "note": "1s of C in Si(nPr)(OMe)3 (which has no bond to the surface), bonded to 2 H and 2 C; counted from free Si(nPr)(OMe)3's C bonded to 2 H and 2 C; its sort is unchecked against measurements", "r²SCAN": 0.63, "HSE06": 0.64, "PBEsol": 0.6}, {"member": "amorphous SiO₂ with 4.1 Si–CH₃ per nm²", "note": "1s of C in Si(nPr)(OMe)3 (which has no bond to the surface), bonded to 2 H and 2 C; counted from free Si(nPr)(OMe)3's C bonded to 2 H and 2 C; its sort is unchecked against measurements", "r²SCAN": -0.99, "HSE06": -0.98, "PBEsol": -1.02}, {"member": "α-cristobalite SiO₂(101) with 2.4 OSiMe₃ and 2.4 OH per nm²", "note": "1s of C in Si(nPr)(OMe)3 (which has no bond to the surface), bonded to 2 H and 2 C; counted from free Si(nPr)(OMe)3's C bonded to 2 H and 2 C; its sort is unchecked against measurements", "r²SCAN": -0.35, "HSE06": -0.35, "PBEsol": -0.4}], "agreement": {"margin": 0.1, "all methods": {"on_each_member's_sign": {"agree": 11, "disagree": 0}, "on_each_pair's_order": {"agree": 50, "disagree": 0, "too_close_to_tell": 5}}, "PBEsol against r²SCAN": {"on_each_member's_sign": {"agree": 11, "disagree": 0}, "on_each_pair's_order": {"agree": 50, "disagree": 0, "too_close_to_tell": 5}, "mean_difference": -0.0455, "mean_absolute_difference_as_percent_of_the_mean_size": 5.5, "mean_absolute_difference_in_changes_between_members_as_percent_of_their_mean_size": 2.1}, "HSE06 against r²SCAN": {"on_each_member's_sign": {"agree": 6, "disagree": 0}, "on_each_pair's_order": {"agree": 15, "disagree": 0}, "mean_difference": 0.00167, "mean_absolute_difference_as_percent_of_the_mean_size": 1.1, "mean_absolute_difference_in_changes_between_members_as_percent_of_their_mean_size": 1.5}, "RPBE against r²SCAN": {"on_each_member's_sign": {"agree": 5, "disagree": 0}, "on_each_pair's_order": {"agree": 8, "disagree": 0, "too_close_to_tell": 2}, "mean_difference": -0.134, "mean_absolute_difference_as_percent_of_the_mean_size": 14.8, "mean_absolute_difference_in_changes_between_members_as_percent_of_their_mean_size": 4.6}}}, {"quantity": "shift from free Si(nPr)(OMe)3's C bonded to 3 H and C, in eV", "methods_and_checks": ["Plane-wave PAW DFT in VASP 6.6.1, as the difference of total energies with and without a core hole, corrected on a surface for the hole's periodic images. Each functional takes the same structure, which r²SCAN+rVV10 in our DFT code relaxed, mostly from a learned potential's proposal. Each element's binding energies are tied to one measured line, so the functionals' agreement on their size shows little, and it's their changes between members that test them. The runs have a frozen core, and on our test molecules r²SCAN's 2p shifts of Al, Si, P and S were on average 6 to 7% larger than all-electron PySCF's, by up to 0.6 eV, and some metals' were off by as large a share or more. A small shift whose initial- and final-state parts nearly cancel can be off by a larger one. A member with unlike atoms of an element gives the sort that its note names. Unless the quantity names an element, that atom can be of another element from one member to the next, as the one that binds comes first. Outside metals each face has its own zero, its vacuum level, so a change of binding energy between faces includes that of their potentials, and spectra wouldn't show it as it stands. Members can differ in their site and coverage, and their own records have the known errors."], "members": [{"member": "bare Cu(111)", "note": "1s of C in Si(nPr)(OMe)3, bonded to 3 H and C; counted from free Si(nPr)(OMe)3's C bonded to 3 H and C; its own record has a doubt; its sort is unchecked against measurements. With a hole in every cell the work function is under 2 eV, so the species probably draws too many electrons.", "r²SCAN": -0.52, "RPBE": -0.63, "PBEsol": -0.57}, {"member": "bare Ru(0001)", "note": "1s of C in Si(nPr)(OMe)3, bonded to 3 H and C; counted from free Si(nPr)(OMe)3's C bonded to 3 H and C; its sort is unchecked against measurements", "r²SCAN": -0.86, "RPBE": -0.99, "PBEsol": -0.9}, {"member": "Ru(0001), with a quarter layer of O in hcp hollows (2×2)", "note": "1s of C in Si(nPr)(OMe)3, bonded to 3 H and C; counted from free Si(nPr)(OMe)3's C bonded to 3 H and C; its sort is unchecked against measurements", "r²SCAN": -0.69, "RPBE": -0.76, "PBEsol": -0.72}, {"member": "bare Mo(110)", "note": "1s of C in Si(nPr)(OMe)3, bonded to 3 H and C; counted from free Si(nPr)(OMe)3's C bonded to 3 H and C; its own record has a doubt; its sort is unchecked against measurements", "r²SCAN": 0.82, "RPBE": 0.45, "PBEsol": 0.72}, {"member": "bare TiN(100)", "note": "1s of C in Si(nPr)(OMe)3, bonded to 3 H and C; counted from free Si(nPr)(OMe)3's C bonded to 3 H and C; its own record has a doubt; its sort is unchecked against measurements. With a hole in every cell the work function is under 2 eV, so the species probably draws too many electrons.", "r²SCAN": -1.43, "RPBE": -1.62, "PBEsol": -1.44}, {"member": "β-Si₃N₄(0001) with 6.0 NH₂ and 6.0 NH per nm²", "note": "1s of C in Si(nPr)(OMe)3 (which has no bond to the surface), bonded to 3 H and C; counted from free Si(nPr)(OMe)3's C bonded to 3 H and C; its sort is unchecked against measurements", "r²SCAN": -1.05, "HSE06": -1.06, "PBEsol": -1.11}, {"member": "hydroxylated monoclinic HfO₂(-111), with 2.3 terminal OH and 2.3 bridging OH per nm²", "note": "1s of C in Si(nPr)(OMe)3, bonded to 3 H and C; counted from free Si(nPr)(OMe)3's C bonded to 3 H and C; its sort is unchecked against measurements", "r²SCAN": -0.62, "HSE06": -0.61, "PBEsol": -0.66}, {"member": "amorphous SiO₂ with 4.1 OH per nm²", "note": "1s of C in Si(nPr)(OMe)3 (which has no bond to the surface), bonded to 3 H and C; counted from free Si(nPr)(OMe)3's C bonded to 3 H and C; its sort is unchecked against measurements", "r²SCAN": -0.96, "HSE06": -0.96, "PBEsol": -1.04}, {"member": "α-cristobalite SiO₂(101) with 4.9 single silanols per nm²", "note": "1s of C in Si(nPr)(OMe)3 (which has no bond to the surface), bonded to 3 H and C; counted from free Si(nPr)(OMe)3's C bonded to 3 H and C; its sort is unchecked against measurements", "r²SCAN": 0.63, "HSE06": 0.64, "PBEsol": 0.6}, {"member": "amorphous SiO₂ with 4.1 Si–CH₃ per nm²", "note": "1s of C in Si(nPr)(OMe)3 (which has no bond to the surface), bonded to 3 H and C; counted from free Si(nPr)(OMe)3's C bonded to 3 H and C; its sort is unchecked against measurements", "r²SCAN": -0.98, "HSE06": -0.98, "PBEsol": -1.01}, {"member": "α-cristobalite SiO₂(101) with 2.4 OSiMe₃ and 2.4 OH per nm²", "note": "1s of C in Si(nPr)(OMe)3 (which has no bond to the surface), bonded to 3 H and C; counted from free Si(nPr)(OMe)3's C bonded to 3 H and C; its sort is unchecked against measurements", "r²SCAN": -0.33, "HSE06": -0.32, "PBEsol": -0.37}], "agreement": {"margin": 0.1, "all methods": {"on_each_member's_sign": {"agree": 11, "disagree": 0}, "on_each_pair's_order": {"agree": 49, "disagree": 0, "too_close_to_tell": 6}}, "PBEsol against r²SCAN": {"on_each_member's_sign": {"agree": 11, "disagree": 0}, "on_each_pair's_order": {"agree": 49, "disagree": 0, "too_close_to_tell": 6}, "mean_difference": -0.0464, "mean_absolute_difference_as_percent_of_the_mean_size": 5.7, "mean_absolute_difference_in_changes_between_members_as_percent_of_their_mean_size": 3.7}, "HSE06 against r²SCAN": {"on_each_member's_sign": {"agree": 6, "disagree": 0}, "on_each_pair's_order": {"agree": 12, "disagree": 0, "too_close_to_tell": 3}, "mean_difference": 0.00333, "mean_absolute_difference_as_percent_of_the_mean_size": 0.9, "mean_absolute_difference_in_changes_between_members_as_percent_of_their_mean_size": 1.3}, "RPBE against r²SCAN": {"on_each_member's_sign": {"agree": 5, "disagree": 0}, "on_each_pair's_order": {"agree": 10, "disagree": 0}, "mean_difference": -0.174, "mean_absolute_difference_as_percent_of_the_mean_size": 20.1, "mean_absolute_difference_in_changes_between_members_as_percent_of_their_mean_size": 14.0}}}, {"quantity": "shift from the substrate's own line, of a surface atom that the species has changed, in eV", "methods_and_checks": ["Plane-wave PAW DFT in VASP 6.6.1, as the difference of total energies with and without a core hole, corrected on a surface for the hole's periodic images. Each functional takes the same structure, which r²SCAN+rVV10 in our DFT code relaxed, mostly from a learned potential's proposal. Each element's binding energies are tied to one measured line, so the functionals' agreement on their size shows little, and it's their changes between members that test them. The runs have a frozen core, and on our test molecules r²SCAN's 2p shifts of Al, Si, P and S were on average 6 to 7% larger than all-electron PySCF's, by up to 0.6 eV, and some metals' were off by as large a share or more. A small shift whose initial- and final-state parts nearly cancel can be off by a larger one. A member with unlike atoms of an element gives the sort that its note names. Unless the quantity names an element, that atom can be of another element from one member to the next, as the one that binds comes first. Outside metals each face has its own zero, its vacuum level, so a change of binding energy between faces includes that of their potentials, and spectra wouldn't show it as it stands. Members can differ in their site and coverage, and their own records have the known errors."], "members": [{"member": "bare Cu(111)", "note": "2p3/2 of surface Cu bonded to 9 Cu, and to O of the species; its sort is unchecked against measurements", "r²SCAN": -0.33, "RPBE": -0.34, "PBEsol": -0.35}, {"member": "bare Ru(0001)", "note": "3d5/2 of surface Ru bonded to 9 Ru, and to O of the species; its sort is unchecked against measurements", "r²SCAN": -0.21, "RPBE": -0.22, "PBEsol": -0.18}, {"member": "Ru(0001), with a quarter layer of O in hcp hollows (2×2)", "note": "3d5/2 of surface Ru bonded to O and 9 Ru, and to O of the species; its sort is unchecked against measurements", "r²SCAN": 0.18, "RPBE": 0.15, "PBEsol": 0.18}, {"member": "bare Mo(110)", "note": "3d5/2 of surface Mo bonded to 10 Mo, and to O of the species; its sort is unchecked against measurements", "r²SCAN": -0.1, "RPBE": -0.11, "PBEsol": -0.1}, {"member": "bare TiN(100)", "note": "2p3/2 of surface Ti bonded to 5 N, and to O of the species; its sort is unchecked against measurements", "r²SCAN": 0.18, "RPBE": 0.13, "PBEsol": 0.13}, {"member": "hydroxylated monoclinic HfO₂(-111), with 2.3 terminal OH and 2.3 bridging OH per nm²", "note": "4f7/2 of surface Hf bonded to 6 O, and to O of the species; its sort is unchecked against measurements", "r²SCAN": 0.09, "HSE06": 0.1, "PBEsol": 0.08}], "agreement": {"margin": 0.1, "all methods": {"on_each_member's_sign": {"agree": 4, "disagree": 0, "too_close_to_tell": 2}, "on_each_pair's_order": {"agree": 11, "disagree": 0, "too_close_to_tell": 4}}, "PBEsol against r²SCAN": {"on_each_member's_sign": {"agree": 4, "disagree": 0, "too_close_to_tell": 2}, "on_each_pair's_order": {"agree": 11, "disagree": 0, "too_close_to_tell": 4}, "mean_difference": -0.00833, "mean_absolute_difference_as_percent_of_the_mean_size": 10.1, "mean_absolute_difference_in_changes_between_members_as_percent_of_their_mean_size": 12.0}, "RPBE against r²SCAN": {"on_each_member's_sign": {"agree": 4, "disagree": 0, "too_close_to_tell": 1}, "on_each_pair's_order": {"agree": 9, "disagree": 0, "too_close_to_tell": 1}, "mean_difference": -0.022, "mean_absolute_difference_as_percent_of_the_mean_size": 11.0, "mean_absolute_difference_in_changes_between_members_as_percent_of_their_mean_size": 7.1}}}, {"quantity": "Si 2p3/2 binding energy from the clean face's vacuum level, in eV", "methods_and_checks": ["Plane-wave PAW DFT in VASP 6.6.1, as the difference of total energies with and without a core hole, corrected on a surface for the hole's periodic images. Each functional takes the same structure, which r²SCAN+rVV10 in our DFT code relaxed, mostly from a learned potential's proposal. Each element's binding energies are tied to one measured line, so the functionals' agreement on their size shows little, and it's their changes between members that test them. The runs have a frozen core, and on our test molecules r²SCAN's 2p shifts of Al, Si, P and S were on average 6 to 7% larger than all-electron PySCF's, by up to 0.6 eV, and some metals' were off by as large a share or more. A small shift whose initial- and final-state parts nearly cancel can be off by a larger one. A member with unlike atoms of an element gives the sort that its note names. Unless the quantity names an element, that atom can be of another element from one member to the next, as the one that binds comes first. Outside metals each face has its own zero, its vacuum level, so a change of binding energy between faces includes that of their potentials, and spectra wouldn't show it as it stands. Members can differ in their site and coverage, and their own records have the known errors."], "members": [{"member": "β-Si₃N₄(0001) with 6.0 NH₂ and 6.0 NH per nm²", "note": "2p3/2 of Si in Si(nPr)(OMe)3 (which has no bond to the surface), bonded to 3 O and C; its sort is unchecked against measurements", "r²SCAN": 106.65, "HSE06": 106.68, "PBEsol": 106.51}, {"member": "hydroxylated monoclinic HfO₂(-111), with 2.3 terminal OH and 2.3 bridging OH per nm²", "note": "2p3/2 of Si in Si(nPr)(OMe)3, bonded to 3 O and C, and to O of the surface; its sort is unchecked against measurements", "r²SCAN": 107.08, "HSE06": 107.14, "PBEsol": 106.91}, {"member": "amorphous SiO₂ with 4.1 OH per nm²", "note": "2p3/2 of Si in Si(nPr)(OMe)3 (which has no bond to the surface), bonded to 3 O and C; its sort is unchecked against measurements", "r²SCAN": 107.46, "HSE06": 107.5, "PBEsol": 107.32}, {"member": "α-cristobalite SiO₂(101) with 4.9 single silanols per nm²", "note": "2p3/2 of Si in Si(nPr)(OMe)3 (which has no bond to the surface), bonded to 3 O and C; its sort is unchecked against measurements", "r²SCAN": 108.09, "HSE06": 108.13, "PBEsol": 107.95}, {"member": "amorphous SiO₂ with 4.1 Si–CH₃ per nm²", "note": "2p3/2 of Si in Si(nPr)(OMe)3 (which has no bond to the surface), bonded to 3 O and C; its sort is unchecked against measurements", "r²SCAN": 106.43, "HSE06": 106.47, "PBEsol": 106.3}, {"member": "α-cristobalite SiO₂(101) with 2.4 OSiMe₃ and 2.4 OH per nm²", "note": "2p3/2 of Si in Si(nPr)(OMe)3 (which has no bond to the surface), bonded to 3 O and C; its sort is unchecked against measurements", "r²SCAN": 106.84, "HSE06": 106.88, "PBEsol": 106.7}], "agreement": {"margin": 0.1, "all methods": {"on_each_member's_sign": {"agree": 6, "disagree": 0}, "on_each_pair's_order": {"agree": 15, "disagree": 0}}, "HSE06 against r²SCAN": {"on_each_member's_sign": {"agree": 6, "disagree": 0}, "on_each_pair's_order": {"agree": 15, "disagree": 0}, "mean_difference": 0.0417, "mean_absolute_difference_as_percent_of_the_mean_size": 0.0, "mean_absolute_difference_in_changes_between_members_as_percent_of_their_mean_size": 1.4}, "PBEsol against r²SCAN": {"on_each_member's_sign": {"agree": 6, "disagree": 0}, "on_each_pair's_order": {"agree": 15, "disagree": 0}, "mean_difference": -0.143, "mean_absolute_difference_as_percent_of_the_mean_size": 0.1, "mean_absolute_difference_in_changes_between_members_as_percent_of_their_mean_size": 1.8}}}, {"quantity": "O 1s binding energy from the clean face's vacuum level, in eV", "methods_and_checks": ["Plane-wave PAW DFT in VASP 6.6.1, as the difference of total energies with and without a core hole, corrected on a surface for the hole's periodic images. Each functional takes the same structure, which r²SCAN+rVV10 in our DFT code relaxed, mostly from a learned potential's proposal. Each element's binding energies are tied to one measured line, so the functionals' agreement on their size shows little, and it's their changes between members that test them. The runs have a frozen core, and on our test molecules r²SCAN's 2p shifts of Al, Si, P and S were on average 6 to 7% larger than all-electron PySCF's, by up to 0.6 eV, and some metals' were off by as large a share or more. A small shift whose initial- and final-state parts nearly cancel can be off by a larger one. A member with unlike atoms of an element gives the sort that its note names. Unless the quantity names an element, that atom can be of another element from one member to the next, as the one that binds comes first. Outside metals each face has its own zero, its vacuum level, so a change of binding energy between faces includes that of their potentials, and spectra wouldn't show it as it stands. Members can differ in their site and coverage, and their own records have the known errors."], "members": [{"member": "β-Si₃N₄(0001) with 6.0 NH₂ and 6.0 NH per nm²", "note": "1s of O in Si(nPr)(OMe)3 (which has no bond to the surface), bonded to C and Si; its sort is unchecked against measurements", "r²SCAN": 537.4, "HSE06": 537.37, "PBEsol": 537.44}, {"member": "hydroxylated monoclinic HfO₂(-111), with 2.3 terminal OH and 2.3 bridging OH per nm²", "note": "1s of O in Si(nPr)(OMe)3, bonded to C and Si, and to Hf of the surface; its sort is unchecked against measurements", "r²SCAN": 537.02, "HSE06": 536.99, "PBEsol": 537.1}, {"member": "amorphous SiO₂ with 4.1 OH per nm²", "note": "1s of O in Si(nPr)(OMe)3 (which has no bond to the surface), bonded to C and Si; the mean of 1 at 537.89 and 2 at 538.12 in r²SCAN; its sort is unchecked against measurements", "r²SCAN": 538.04, "HSE06": 538.01, "PBEsol": 538.1}, {"member": "α-cristobalite SiO₂(101) with 4.9 single silanols per nm²", "note": "1s of O in Si(nPr)(OMe)3 (which has no bond to the surface), bonded to C and Si; its sort is unchecked against measurements", "r²SCAN": 538.55, "HSE06": 538.52, "PBEsol": 538.6}, {"member": "amorphous SiO₂ with 4.1 Si–CH₃ per nm²", "note": "1s of O in Si(nPr)(OMe)3 (which has no bond to the surface), bonded to C and Si; its sort is unchecked against measurements", "r²SCAN": 537.13, "HSE06": 537.11, "PBEsol": 537.2}, {"member": "α-cristobalite SiO₂(101) with 2.4 OSiMe₃ and 2.4 OH per nm²", "note": "1s of O in Si(nPr)(OMe)3 (which has no bond to the surface), bonded to C and Si; its sort is unchecked against measurements", "r²SCAN": 537.38, "HSE06": 537.34, "PBEsol": 537.43}], "agreement": {"margin": 0.1, "all methods": {"on_each_member's_sign": {"agree": 6, "disagree": 0}, "on_each_pair's_order": {"agree": 13, "disagree": 0, "too_close_to_tell": 2}}, "HSE06 against r²SCAN": {"on_each_member's_sign": {"agree": 6, "disagree": 0}, "on_each_pair's_order": {"agree": 14, "disagree": 0, "too_close_to_tell": 1}, "mean_difference": -0.03, "mean_absolute_difference_as_percent_of_the_mean_size": 0.0, "mean_absolute_difference_in_changes_between_members_as_percent_of_their_mean_size": 1.0}, "PBEsol against r²SCAN": {"on_each_member's_sign": {"agree": 6, "disagree": 0}, "on_each_pair's_order": {"agree": 13, "disagree": 0, "too_close_to_tell": 2}, "mean_difference": 0.0583, "mean_absolute_difference_as_percent_of_the_mean_size": 0.0, "mean_absolute_difference_in_changes_between_members_as_percent_of_their_mean_size": 2.6}}}, {"quantity": "C 1s binding energy from the clean face's vacuum level, in eV", "methods_and_checks": ["Plane-wave PAW DFT in VASP 6.6.1, as the difference of total energies with and without a core hole, corrected on a surface for the hole's periodic images. Each functional takes the same structure, which r²SCAN+rVV10 in our DFT code relaxed, mostly from a learned potential's proposal. Each element's binding energies are tied to one measured line, so the functionals' agreement on their size shows little, and it's their changes between members that test them. The runs have a frozen core, and on our test molecules r²SCAN's 2p shifts of Al, Si, P and S were on average 6 to 7% larger than all-electron PySCF's, by up to 0.6 eV, and some metals' were off by as large a share or more. A small shift whose initial- and final-state parts nearly cancel can be off by a larger one. A member with unlike atoms of an element gives the sort that its note names. Unless the quantity names an element, that atom can be of another element from one member to the next, as the one that binds comes first. Outside metals each face has its own zero, its vacuum level, so a change of binding energy between faces includes that of their potentials, and spectra wouldn't show it as it stands. Members can differ in their site and coverage, and their own records have the known errors."], "members": [{"member": "β-Si₃N₄(0001) with 6.0 NH₂ and 6.0 NH per nm²", "note": "1s of C in Si(nPr)(OMe)3 (which has no bond to the surface), bonded to 3 H and O; its sort is unchecked against measurements", "r²SCAN": 291.41, "HSE06": 291.43, "PBEsol": 291.3}, {"member": "hydroxylated monoclinic HfO₂(-111), with 2.3 terminal OH and 2.3 bridging OH per nm²", "note": "1s of C in Si(nPr)(OMe)3, bonded to 3 H and O; its sort is unchecked against measurements", "r²SCAN": 291.28, "HSE06": 291.32, "PBEsol": 291.2}, {"member": "amorphous SiO₂ with 4.1 OH per nm²", "note": "1s of C in Si(nPr)(OMe)3 (which has no bond to the surface), bonded to 2 H, C and Si; its sort is unchecked against measurements", "r²SCAN": 289.51, "HSE06": 289.57, "PBEsol": 289.57}, {"member": "α-cristobalite SiO₂(101) with 4.9 single silanols per nm²", "note": "1s of C in Si(nPr)(OMe)3 (which has no bond to the surface), bonded to 3 H and O; its sort is unchecked against measurements", "r²SCAN": 292.46, "HSE06": 292.49, "PBEsol": 292.33}, {"member": "amorphous SiO₂ with 4.1 Si–CH₃ per nm²", "note": "1s of C in Si(nPr)(OMe)3 (which has no bond to the surface), bonded to 3 H and O; its sort is unchecked against measurements", "r²SCAN": 291.41, "HSE06": 291.44, "PBEsol": 291.32}, {"member": "α-cristobalite SiO₂(101) with 2.4 OSiMe₃ and 2.4 OH per nm²", "note": "1s of C in Si(nPr)(OMe)3 (which has no bond to the surface), bonded to 3 H and O; its sort is unchecked against measurements", "r²SCAN": 291.23, "HSE06": 291.25, "PBEsol": 291.11}]}]}